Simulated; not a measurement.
{"formula": "MgMo2O4", "space_group": "Fd-3m", "property": "surface energy and band edges", "of": {"face": "(1 1 1)", "termination": "half a plane of Mo, with Mg at 0.63 Å beneath it as cut"}, "method": {"name": "r²SCAN+U (U = 2.7 eV on Mo) on a slab, with HSE06 for the band edges that are marked so", "program": "dft"}, "notes": ["The cut leaves half of one plane on each side, and a face that ends in a whole plane can have very different values.", "The cut breaks 9.0 Mo–O (2.14 to 2.15 Å) and 6.0 Mg–O (1.99 Å) bonds per nm², for the two new faces together.", "With a U, the d or f electrons at a face may have several states, and no other was sought.", "The slab is bare and stoichiometric. A learned potential (PET-OMat) chose its cut and starting positions, from which r²SCAN+U relaxed it, with its middle held.", "The remaining notes are on the crystal's structure and ground state.", "The gap in r²SCAN+U may be too narrow, but a U on Mo or W can also open a gap in a crystal that is really a metal.", "r²SCAN+U can choose the wrong magnetic order, or give one to a crystal that really has none."], "caution": "Some of these results are doubtful; see the notes after them.", "structure": {"origin_choice": 2, "cell": {"a": 8.783}, "sites": [["Mg", "8a", 0.125, 0.125, 0.125], ["Mo", "16d", 0.5, 0.5, 0.5], ["O", "32e", 0.2558, 0.2558, 0.2558]], "relaxed_in": "r²SCAN+U (U = 2.7 eV on Mo)", "starting_structure": "a calculated one from the Materials Project", "slab": {"atoms": 112, "thickness_A": 20.3, "surface_cell": {"a": 6.18, "b": 10.81, "gamma": 90.0}}}, "values": {"surface_energy_J_per_m2": null, "ionisation_energy_eV": null, "electron_affinity_eV": null}, "ground_state": {"method": "r²SCAN+U", "program": "dft", "energy_above_hull_meV_per_atom": 0, "magnetic_order": "antiferromagnetic"}, "notes_on_the_results": {"notes": ["The slab, or the cell that it's set against, may not have kept the crystal's state of spins and orbitals, since the slab has under a quarter of that cell's gap. So its figures are unreliable, and none is given as a value.", "The remaining notes are on the crystal's structure and ground state.", "In its magnetic order, a distortion strains the crystal by up to 1.0% and shifts atoms by up to 0.04 Å, which is averaged out in the structure that is given.", "A U works against bonds between atoms of Mo or W, and favours moments in their place: in our tests with r²SCAN, it removed the pairs of MoO₂'s measured structure, and took the real La₂Mo₂O₇ from 9 to 67 meV per atom above the hull. Here such atoms have moments and lie near enough to bond, so those moments, the structure and any gap may be false, and the crystal may seem more stable than it is."], "on_the_method": {"known_error": "None applies, since it gives no value."}}, "run_times": {"this_property": ["The learned potential PET-OMat, first guess at the structure, which DFT may not use (28 atoms): 9 s on 4 vCPUs (Intel Xeon).", "The learned potential PET-OMat, screening and relaxations of candidate slabs, 5 runs: from 11 s (at most 96 atoms) to 7.7 min (at most 200 atoms, 3 faces) on 16 vCPUs, summing to 18 min.", "r²SCAN+U single point, 18 runs (spin-polarised): from 23 s (56 atoms, 4 k-points, cell with vacuum) to 9.6 min (168 atoms, 9 k-points, cell with vacuum) on 16 vCPUs, summing to 55 min.", "r²SCAN+U single point, 4 runs (28 atoms, spin-polarised): from 25 s (48 k-points) to 50 s (105 k-points) on 4 vCPUs (AMD EPYC), summing to 2.6 min.", "r²SCAN+U single point, 5 runs (spin-polarised, cell with vacuum): from 7.7 min (84 atoms, 45 k-points) to 29 min (168 atoms, 25 k-points) on 32 vCPUs, summing to 73 min.", "r²SCAN+U relaxation in a fixed cell (84 atoms, 6 k-points, spin-polarised, cell with vacuum, 12 steps): 19 s on one H100 GPU.", "r²SCAN+U relaxation in a fixed cell, 7 runs (spin-polarised, cell with vacuum): from 2.0 min (56 atoms, 9 k-points, 10 steps) to 19 min (84 atoms, 24 k-points, 2 steps) on 16 vCPUs, summing to 55 min.", "r²SCAN+U relaxation in a fixed cell (112 atoms, 24 k-points, spin-polarised, cell with vacuum, 7 steps): 9.9 min on 32 vCPUs (AMD EPYC).", "HSE06 single point with band energies (28 atoms, 3×3×3 k-mesh, bands at 3 k-points, spin-polarised): 2.2 min on 16 vCPUs (Intel Xeon 6975P-C).", "PBEsol+U single point (28 atoms, 8 k-points, spin-polarised): 4 s on 4 vCPUs (AMD EPYC 9R45).", "HSE06 single point, 2 runs (spin-polarised): 87 s (28 atoms, 3×3×3 k-mesh) and 31 min (56 atoms, 4 k-points, cell with vacuum) on 16 vCPUs.", "HSE06 single point, 2 runs (spin-polarised, cell with vacuum): 91 min (84 atoms, 6 k-points) and 2.6 h (112 atoms, 4 k-points) on 32 vCPUs (AMD EPYC).", "r²SCAN+U single point with band energies, 2 runs (28 atoms, bands at 1 k-point, spin-polarised): 17 s (3×3×3 k-mesh) and 20 s (32 k-points) on 4 vCPUs (AMD EPYC).", "r²SCAN+U single point with band energies, 3 runs (spin-polarised, cell with vacuum): from 5.2 min (84 atoms, 16 k-points, bands at 20 k-points) to 17 min (168 atoms, 9 k-points, bands at 14 k-points) on 16 vCPUs (AMD EPYC), summing to 32 min.", "HSE06 single point, unfinished (84 atoms, 8 k-points, spin-polarised, cell with vacuum): 8.3 h on 32 vCPUs (AMD EPYC).", "Together these used 494 vCPU-hours and 19 s of an H100.", "These runs were for 6 cuts of its faces together."]}}